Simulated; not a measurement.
{"formula": "Cs2VI2Cl4", "space_group": "Immm", "property": "electric field gradients and quadrupole couplings", "method": {"name": "r²SCAN+U+rVV10 (U = 1 eV on V)", "program": "dft", "known_error": "In our tests on 74 crystals, none a known magnet or with a U, 83 quadrupole couplings lay typically 10% from the measured ones, but small ones can be far off, and in four salts with nearly degenerate d orbitals Fe's Mössbauer splittings were mostly 1.6 to 3 times too large."}, "notes": ["The gradients are for atoms at rest. Vzz is the tensor's principal value of largest size. A coupling is the size of eQVzz/h, for the isotope's tabulated quadrupole moment Q (Stone, IAEA, INDC(NDS)-0833, 2021).", "Spin–orbit coupling is left out, which can move the gradients at and beside I. In our tests it moved some heavy elements' by next to nothing, and Bi's in Bi₂Se₃ by over half.", "The gradients are those of the magnetic state, whose order, uneven filling of the orbitals or slight distortion can give a site a gradient or an asymmetry that the structure's symmetry forbids. Where it makes a site's atoms differ, the largest is given. An NQR line leaves out the hyperfine field of that order, which would split it.", "The remaining notes are on the crystal's structure and ground state.", "The ground state's two gaps alone don't show whether spin–orbit coupling has inverted the bands.", "In our tests on five chlorides and bromides, the gap in r²SCAN with a U was up to 1.5 eV too narrow.", "With spin–orbit coupling a gap in r²SCAN+U+rVV10 is usually too narrow, unless the bands are inverted, so it needn't be nearer the real one than the gap without.", "r²SCAN+U+rVV10 can choose the wrong magnetic order, or give one to a crystal that really has none.", "A U can give moments to a compound with one d electron that really has none, as it does the metal SrVO₃, and VO₂, whose ions really pair.", "With a U, an order of the d orbitals can distort a crystal far more than it really does."], "caution": "The crystal's structure or ground state is in some doubt; see the notes after the results.", "structure": {"cell": {"a": 7.756, "b": 7.764, "c": 9.811}, "sites": [["Cs", "4i", 0, 0, 0.2502], ["V", "2b", 0, 0.5, 0.5], ["I", "4j", 0.5, 0, 0.2813], ["Cl", "8n", 0.2881, 0.209, 0]], "relaxed_in": "r²SCAN+U+rVV10 (U = 1 eV on V)", "starting_structure": "a calculated one from the Alexandria database"}, "values": {"sites": {"Cs": {"Vzz_1e21_V_per_m2": 3.61, "asymmetry": 0.27, "isotope": "133Cs", "quadrupole_coupling_size_MHz": 0.299, "highest_NQR_line_MHz": 0.064}, "V": {"Vzz_1e21_V_per_m2": 7.39, "asymmetry": 0.48, "isotope": "51V", "quadrupole_coupling_size_MHz": 9.29, "highest_NQR_line_MHz": 1.94}, "I": {"Vzz_1e21_V_per_m2": 41.5, "asymmetry": 0.24, "isotope": "127I", "quadrupole_coupling_size_MHz": 690, "highest_NQR_line_MHz": 205}, "Cl": {"Vzz_1e21_V_per_m2": 10.4, "asymmetry": 0.2, "Vzz_axis": "towards a neighbouring V", "isotope": "35Cl", "quadrupole_coupling_size_MHz": 20.6, "highest_NQR_line_MHz": 10.4}}}, "ground_state": {"method": "r²SCAN+U+rVV10", "program": "dft", "energy_above_hull_meV_per_atom": 95, "magnetic_order": "ferromagnetic", "kind_of_order_is_decided_in_this_method": false}, "notes_on_the_results": {"notes": ["By Löwdin's projections, Cl's p orbital along the axis of Vzz holds 1.69 electrons, and the two across it 1.85 each on average. These counts move charge from anions to cations, so they compare only between sites with like neighbours, and to about 0.03 electron. In our tests an imbalance of under 0.2 electron followed the gradient poorly.", "The remaining notes are on the crystal's structure and ground state.", "The crystal's structure is within 0.1 Å of space group I4/mmm.", "The crystal's relaxation began in space group I4/mmm with 9 atoms in the primitive cell, and didn't keep that symmetry.", "The magnetic order is undecided, since the lowest states are too close to rank with confidence. The spins lie 7.4 Å or more apart and hardly couple, so they would be paramagnetic at all but the lowest temperatures.", "The gap depends on the order: in r²SCAN+U+rVV10 and on the same k-points, another state, with opposed spins and no net moment, has a gap that is 0.08 eV wider.", "The electrons with a U may settle in several states, and this is the lowest that a search found in this cell."]}, "run_times": {"this_property": ["r²SCAN+U+rVV10 single point with electric field gradients (9 atoms, 128 k-points, spin-polarised): 19 s on 16 vCPUs (Intel Xeon).", "r²SCAN+U+rVV10 single point (9 atoms, 128 k-points, spin-polarised): 27 s on 16 vCPUs (Intel Xeon).", "Together these used 12 vCPU-minutes."]}}